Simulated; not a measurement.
{"formula": "CaRuPtGe2", "space_group": "I-4m2", "property": "Mössbauer parameters", "of": {"nucleus": "99Ru"}, "method": {"name": "r²SCAN", "program": "dft", "known_error": "In our tests its isomer shifts missed 11 measured ones by 0.06 mm/s on average, of a range of 1.9."}, "notes": ["The parameters are for atoms at rest. Velocities are for the γ ray of 89.4 keV. The coupling is eQVzz, for the excited level's tabulated quadrupole moment Q of +231 mb (Stone, IAEA, INDC(NDS)-0833, 2021).", "The isomer shift is against Ru metal, from the density at the nucleus by a straight line that is fitted to the measured shifts of 11 sites. Four of those are complex ions, which we calculated in salts of our own choice. We haven't compared this nucleus's calculated couplings with measured ones.", "Spin–orbit coupling is left out, which can move the gradients at and beside Pt. In our tests it moved some heavy elements' by next to nothing, and Bi's in Bi₂Se₃ by over half."], "values": {"sites": {"Ru": {"isomer_shift_mm_per_s": -0.57, "quadrupole_coupling_mm_per_s": -0.22, "Vzz_1e21_V_per_m2": -2.84, "asymmetry": 0, "Vzz_axis": "along c"}}}, "structure": {"cell": {"a": 4.165, "c": 10.466}, "sites": [["Ca", "2a", 0, 0, 0], ["Ru", "2c", 0, 0.5, 0.25], ["Pt", "2d", 0, 0.5, 0.75], ["Ge", "4e", 0, 0, 0.3756]], "relaxed_in": "r²SCAN", "starting_structure": "a calculated one from the Alexandria database"}, "ground_state": {"method": "r²SCAN", "program": "dft", "energy_above_hull_meV_per_atom": 0, "magnetic_order": "none"}, "notes_on_the_results": {"notes": ["By Löwdin's projections, Ru's d orbitals hold 7.53 electrons, and dxy + dx²−y² − (dxz + dyz)/2 − dz² is −0.21, with z along the axis of Vzz. These counts move charge from anions to cations, so they compare only between sites with like neighbours, and to about 0.03 electron. A positive imbalance makes Vzz more positive, but uneven p orbitals, which aren't counted, often outweigh it."]}, "run_times": {"this_property": ["r²SCAN single point with electric field gradients, 2 runs (5 atoms): 23 s (2,025 k-points) and 57 s (4,608 k-points) on 4 vCPUs (AMD EPYC).", "r²SCAN single point (5 atoms, 972 k-points): 20 s on 4 vCPUs (AMD EPYC).", "Together these used 6.7 vCPU-minutes."]}}